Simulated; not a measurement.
{"formula": "ScBr2Cl", "space_group": "C2/m", "property": "orbital make-up of the electronic states", "method": {"name": "r²SCAN+rVV10, with Löwdin's projections of the states", "program": "our DFT code", "known_error": "In our tests on 61 crystals, our DFT code and VASP agreed within 0.05 eV on a centre and 1 point on a share nine times in ten, but another choice of orbitals often changes a share by 10 to 60% of itself, and typically moves a centre by 0.1 eV, or by 0.3 for an early metal's d and 0.7 for a metal's p."}, "notes": ["Our DFT code projects the states on free atoms' orbitals, made orthogonal by Löwdin's method, and our own script averages over energy, so counts and shares are approximate.", "A shell's centre is the mean energy of the middle 80% of its filled states, over all its element's atoms, and its marks are the means around their 10% and 90% points. Its count includes its share of the bonds, so a formally empty shell has one too.", "Energies are from the valence-band top, and states are counted down to −17 eV. A shell may have gaps between its marks, so its centre is a mean and needn't be a level. Weight in a distant band can pull a mark far out, and the centre too.", "The shares of the highest filled and the lowest empty state are means over any states that are degenerate with them. Those within 0.3 eV can differ, since a flatter band nearby can outweigh that state.", "The rest of the states lies in shells that aren't named, such as most elements' outer s, or in no orbital, as between the atoms. Most metals' empty p shells aren't projected on, so their neighbours' counts and shares take in part of that weight.", "The d shell of Sc is wide enough to take in part of the neighbours' states, so its weight in the filled states can be too high.", "These states are calculated without spin–orbit coupling, which would split Br 4p.", "The remaining notes are on the crystal's structure and ground state.", "The gap of a halide in r²SCAN+rVV10 is typically 25 to 35% too narrow, by our tests."], "values": {"filled_shells": {"Sc 3d": {"electrons_per_atom": 1.5, "centre_eV": null, "lower_mark_eV": null, "upper_mark_eV": -1.0}, "Br 4p": {"electrons_per_atom": 5.4, "centre_eV": -1.52, "lower_mark_eV": -2.9, "upper_mark_eV": -0.4}, "Cl 3p": {"electrons_per_atom": 5.4, "centre_eV": -2.29, "lower_mark_eV": -3.3, "upper_mark_eV": -1.0}}, "shares_within_0.3_eV_of_the_valence_band_top_percent": {"Br 4p": 90, "Cl 3p": 6, "Sc 3d": 3, "the rest": 1}, "shares_within_0.3_eV_of_the_conduction_band_bottom_percent": {"Sc 3d": 88, "Br 4p": 6, "Cl 3p": 3, "the rest": 3}, "shares_of_the_highest_filled_state_percent": {"Br 4p": 93, "Cl 3p": 5, "Sc 3d": 2}, "shares_of_the_lowest_empty_state_percent": {"Sc 3d": 86, "Cl 3p": 5, "Br 4p": 5, "the rest": 4}}, "structure": {"cell": {"a": 6.648, "b": 11.205, "c": 6.599, "beta": 109.04}, "sites": [["Sc", "4g", 0, 0.1641, 0], ["Br", "8j", 0.2464, 0.1732, 0.7567], ["Cl", "4i", 0.2103, 0, 0.2276]], "relaxed_in": "r²SCAN+rVV10", "starting_structure": "a calculated one, made by putting other elements into a structure from the Materials Project or the Crystallography Open Database and relaxing it with the learned potential PET-OMat"}, "ground_state": {"method": "r²SCAN+rVV10", "program": "our DFT code", "energy_above_hull_meV_per_atom": 6, "magnetic_order": "none"}, "notes_on_the_results": {"notes": ["Part of Sc 3d lies far down, among the s bands, which pull its lower mark down to −9.7 eV, and can pull its centre too, which comes out at −2.49 eV, so neither is given as a value."]}, "run_times": {"this_property": ["Our DFT code, r²SCAN+rVV10 single point with density of states (8 atoms, 100 k-points, 900-point k-mesh for the density of states): 30 s on 16 vCPUs (Intel Xeon)."]}}